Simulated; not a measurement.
{"formula": "YAu2Al3", "space_group": "C2/m", "property": "optical response and colour of a metal", "method": {"name": "r²SCAN", "program": "dft", "known_error": "In our tests on 21 metals, its reflectance near 633 nm missed the measured one by 4 percentage points in the median, but by 19 to 28 in copper, TiN and AuAl₂, and in an earlier test by 38 in VN."}, "notes": ["The spectrum is that of independent particles, without local fields or spin–orbit coupling. The free electrons' damping isn't calculated, but taken as 0.1 eV. The transitions between bands are smeared by 0.1 eV, and their lifetimes, which would smooth peaks and dips, are left out.", "A reflectance is a flat surface's at normal incidence, and the colour is that of its mirror reflection in daylight. They and ε are means over polarisations. The film is free-standing and has that mean ε, and the sunlight is AM1.5G. The sphere is far smaller than the wavelength, and a value for a range is a mean over photon energy. The dip is the lowest clear local minimum from 390 to 750 nm, and its place is only rough.", "r²SCAN puts the filled d bands of Au too high, so any transitions from them begin too low, in a true metal by some tenths of an eV.", "The lowest plasmon is taken as the first energy at which ε₁ rises through zero with an ε₂ under 2, or under 5 if that zero is sharp. The strongest peak of energy loss can lie far higher. Over 8 eV ε₁ often grazes zero, so the plasmon can be many eV wide, and another zero could have counted. Its energy hasn't been tested against measurement."], "structure": {"cell": {"a": 16.737, "b": 4.176, "c": 10.121, "beta": 105.92}, "sites": [["Y", "2a", 0, 0, 0], ["Y", "4i", 0.156, 0, 0.7051], ["Au", "4i", 0.1991, 0, 0.1201], ["Au", "4i", 0.3553, 0, 0.5392], ["Au", "4i", 0.4749, 0, 0.218], ["Al", "2d", 0, 0.5, 0.5], ["Al", "4i", 0.0428, 0, 0.3583], ["Al", "4i", 0.2132, 0, 0.3798], ["Al", "4i", 0.3331, 0, 0.0416], ["Al", "4i", 0.3722, 0, 0.802]], "relaxed_in": "r²SCAN", "starting_structure": "a calculated one from the Alexandria database"}, "values": {"unscreened_plasma_energy_of_free_electrons_eV": 3.98, "least_unscreened_plasma_energy_over_polarisations_eV": 2.99, "polarisation_of_plasmon_and_onset": "in the direction in which the crystal conducts best", "lowest_plasmon_eV": 14.51, "interband_onset_eV": null, "reflectance_percent": {"450 nm": 53, "550 nm": 51, "633 nm": 52, "650 nm": 53}, "permittivity_at_633_nm": {"ε1": -0.21, "ε2": 18}, "dip_in_reflectance": {"wavelength_nm": 590, "reflectance_percent": 51}, "interband_ε2": {"0.5 eV": 84, "0.75 eV": 53, "1 eV": 41, "1.25 eV": 27, "1.5 eV": 20, "2 eV": 17, "3 eV": 16, "5 eV": 6.7}, "plasmonic_quality_−ε1/ε2_at_633_nm": 0.01, "colour_CIELAB": {"L*": 77, "a*": 0, "b*": -1, "C*": 1}, "sunlight_absorbed_by_an_opaque_piece_percent": 39, "daylight_through_a_10_nm_film_percent": 24, "width_of_hyperbolic_range_eV": 0.0, "absorption_of_a_small_sphere_in_water_um2_per_um3": {"400 to 700 nm": 14, "700 to 1350 nm": 5.8}, "mean_interband_ε2_from_800_to_2500_nm": 42}, "ground_state": {"method": "r²SCAN", "program": "dft", "energy_above_hull_meV_per_atom": 22, "magnetic_order": "none"}, "notes_on_the_results": {"notes": ["The free electrons' plasma energy is 3.98 eV (5.4 along b, 3.2 at 8° from c and 3.0 nearly perpendicular to the bc plane). The plasmon is given for light polarised in the direction in which the crystal conducts best. That polarisation's ε₁ first rises through zero at 1.82 eV, but with an ε₂ of 14 that is too damped to count as a plasmon. The lowest zero that is sharp, or has little loss, is the plasmon at 14.51 eV.", "For light polarised in the direction in which the crystal conducts best, the ε₂ of the transitions between bands is already over 1 at 0.3 eV, the lowest energy that is looked at, so no onset is given. A clear window, in which it stays under 1 just above the plasmon, is looked for only where the plasmon lies under 5 eV.", "At 633 nm, by axis, ε is −3.7 + 17i at 22° from c, 1.5 + 14i along b and 1.6 + 21i at 38° from a. Depending on the polarisation, the reflectance runs from 46 to 56%, a contrast of 10 points.", "The absorption of a small sphere of it in water has no strong, clear peak between 0.5 and 5 eV, but rises to 80 μm² per μm³ by 5 eV. The sphere's plasmon needs ε₁ near −3.5 and a small ε₂.", "From 1.59 eV to 2.84 eV, ε₁ is negative for one polarisation and positive for another, and that is the widest of several such stretches. But to count as hyperbolic it has to be larger in size than ε₂ in both, and no such range is 0.05 eV wide. Within that stretch it comes nearest at 2.01 eV, where ε is −2.7 + 17i at 19° from c and 2.2 + 14i along b."]}, "run_times": {"this_property": ["r²SCAN single point with independent-particle optics (18 atoms, 192 k-points, 96-point k-mesh for the optics, 203 bands, k·p interpolation between the k-points): 78 s on 16 vCPUs (AMD EPYC)."]}}